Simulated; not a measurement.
{"formula": "Ca4MnFe3O10", "space_group": "P2_1/c", "property": "electric field gradients and quadrupole couplings", "method": {"name": "r²SCAN+U (U = 1.7 eV on Mn and 2.5 eV on Fe)", "program": "dft", "known_error": "In our tests on 74 crystals, none a known magnet or with a U, 83 quadrupole couplings lay typically 10% from the measured ones, but small ones can be far off, and in four salts with nearly degenerate d orbitals Fe's Mössbauer splittings were mostly 1.6 to 3 times too large."}, "notes": ["The gradients are for atoms at rest. Vzz is the tensor's principal value of largest size. A coupling is the size of eQVzz/h, for the isotope's tabulated quadrupole moment Q (Stone, IAEA, INDC(NDS)-0833, 2021). A site's number counts its element's sites in the structure's order.", "The gradients are those of the magnetic state, whose order, uneven filling of the orbitals or slight distortion can give a site a gradient or an asymmetry that the structure's symmetry forbids. Where it makes a site's atoms differ, the largest is given. An NQR line leaves out the hyperfine field of that order, which would split it.", "The remaining notes are on the crystal's structure and ground state.", "In our tests on oxides, the gap in r²SCAN with a U missed measured ones by 0.5 eV on average, and was about as often too wide as too narrow.", "r²SCAN+U can choose the wrong magnetic order, or give one to a crystal that really has none."], "caution": "The crystal's structure or ground state is in some doubt; see the notes after the results.", "structure": {"cell": {"a": 5.524, "b": 5.382, "c": 15.967, "beta": 110.1}, "sites": [["Ca", "4e", 0.0879, 0.0291, 0.6098], ["Ca", "4e", 0.3716, 0.0255, 0.8905], ["Mn", "2a", 0, 0, 0], ["Fe", "2d", 0.5, 0, 0.5], ["Fe", "4e", 0.3134, 0.553, 0.7523], ["O", "4e", 0.0636, 0.0371, 0.1473], ["O", "4e", 0.2371, 0.7312, 0.0171], ["O", "4e", 0.2843, 0.2221, 0.0167], ["O", "4e", 0.297, 0.0251, 0.3639], ["O", "4e", 0.3734, 0.5966, 0.2496]], "relaxed_in": "r²SCAN+U (U = 1.7 eV on Mn and 2.5 eV on Fe)", "starting_structure": "a calculated one from the Materials Project"}, "values": {"sites": {"Ca1": {"Vzz_1e21_V_per_m2": 2.57, "asymmetry": 0.45, "isotope": "43Ca", "quadrupole_coupling_size_MHz": 2.53, "highest_NQR_line_MHz": 0.531}, "Ca2": {"Vzz_1e21_V_per_m2": 3.0, "asymmetry": 0.64, "isotope": "43Ca", "quadrupole_coupling_size_MHz": 2.96, "highest_NQR_line_MHz": 0.608}, "Mn": {"Vzz_1e21_V_per_m2": 1.02, "asymmetry": 0.65, "Vzz_axis": "at 49° to its shortest bond (to O)", "isotope": "55Mn", "quadrupole_coupling_size_MHz": 8.1, "highest_NQR_line_MHz": 2.27}, "Fe1": {"Vzz_1e21_V_per_m2": 3.64, "asymmetry": 0.54}, "Fe2": {"Vzz_1e21_V_per_m2": -7.63, "asymmetry": 0.33}, "O1": {"Vzz_1e21_V_per_m2": 3.77, "asymmetry": 0.37, "isotope": "17O", "quadrupole_coupling_size_MHz": 2.33, "highest_NQR_line_MHz": 0.682}, "O2": {"Vzz_1e21_V_per_m2": 5.78, "asymmetry": 0.24, "isotope": "17O", "quadrupole_coupling_size_MHz": 3.58, "highest_NQR_line_MHz": 1.06}, "O3": {"Vzz_1e21_V_per_m2": 5.85, "asymmetry": 0.24, "isotope": "17O", "quadrupole_coupling_size_MHz": 3.62, "highest_NQR_line_MHz": 1.07}, "O4": {"Vzz_1e21_V_per_m2": 4.81, "asymmetry": 0.29, "isotope": "17O", "quadrupole_coupling_size_MHz": 2.98, "highest_NQR_line_MHz": 0.879}, "O5": {"Vzz_1e21_V_per_m2": 4.26, "asymmetry": 0.67, "isotope": "17O", "quadrupole_coupling_size_MHz": 2.64, "highest_NQR_line_MHz": 0.738}}}, "ground_state": {"method": "r²SCAN+U", "program": "dft", "energy_above_hull_meV_per_atom": 3, "magnetic_order": "antiferromagnetic"}, "notes_on_the_results": {"notes": ["By Löwdin's projections, Mn's d orbitals hold 5.06 electrons, and dxy + dx²−y² − (dxz + dyz)/2 − dz² is +0.18, with z along the axis of Vzz. These counts move charge from anions to cations, so they compare only between sites with like neighbours, and to about 0.03 electron. A positive imbalance makes Vzz more positive, but uneven p orbitals, which aren't counted, often outweigh it.", "The remaining notes are on the crystal's structure and ground state.", "The electrons with a U may settle in several states, and this is the lowest that a search found in this cell."]}, "run_times": {"this_property": ["r²SCAN+U single point with electric field gradients (36 atoms, 100 k-points, spin-polarised): 91 s on 16 vCPUs (AMD EPYC).", "r²SCAN+U single point (36 atoms, 100 k-points, spin-polarised): 2.2 min on 16 vCPUs (AMD EPYC).", "Together these used 60 vCPU-minutes."]}}